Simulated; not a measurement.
{"formula": "Rb5Li6B11O22", "space_group": "C2", "property": "an insulator's quasiparticle gap, as photoemission measures it", "method": {"name": "G₀W₀, starting from the crystal as relaxed in r²SCAN", "program": "dft", "settings": {"start": "r²SCAN"}, "as_run": ["G₀W₀ from r²SCAN, by the DFT code, on the structure that r²SCAN relaxed in the DFT code, with the screening's full dependence on frequency and without spin–orbit coupling or phonons."], "by_quantity": ["band gap, least direct gap: G₀W₀ from r²SCAN"], "in_general": "One step of many-body perturbation theory corrects a starting functional's band edges for screened exchange and correlation. Excitons, phonons and spin–orbit coupling, which usually lower absorption edges, are left out. Started from r²SCAN it averaged 0.1 eV above 24 simple solids' measured gaps, and started from HSE06 0.3, scattering by 0.2. From r²SCAN, shallow filled d levels left gaps too narrow, by 1.4 eV in CuCl and 0.5 in ZnO, probably partly because our basis is incomplete. The DFT code calculates the quasiparticle levels. Our own scripts extrapolate them in plane waves and k-points, interpolate the corrections onto the crystal's denser bands, and for heavy atoms may estimate spin–orbit coupling from its effect in r²SCAN.", "caveats": ["Leaving out phonons usually makes such a gap too wide, but G₀W₀ itself can fall short here, and the two errors then partly cancel: against measured gaps with the phonons' narrowing removed, G₀W₀ from r²SCAN was 0.3 eV too narrow in MgO and 0.9 in LiF."]}, "notes": ["G₀W₀ from r²SCAN, by the DFT code, on the structure that r²SCAN relaxed in the DFT code, with the screening's full dependence on frequency and without spin–orbit coupling or phonons."], "structure": {"cell": {"a": 11.636, "b": 7.111, "c": 13.756, "beta": 106.98}, "sites": [["Rb", "2a", 0, 0, 0], ["Rb", "4c", 0.1795, 0.145, 0.7873], ["Rb", "4c", 0.2019, 0.3383, 0.4112], ["Li", "4c", 0.0805, 0.5249, 0.5946], ["Li", "4c", 0.2084, 0.3115, 0.046], ["Li", "4c", 0.2254, 0.6758, 0.7678], ["B", "2b", 0, 0.1488, 0.5], ["B", "4c", 0.0053, 0.8547, 0.4093], ["B", "4c", 0.0127, 0.7161, 0.7654], ["B", "4c", 0.0485, 0.4173, 0.164], ["B", "4c", 0.1457, 0.5602, 0.9257], ["B", "4c", 0.1572, 0.9091, 0.3162], ["O", "2b", 0, 0.3376, 0.5], ["O", "2b", 0, 0.7477, 0.5], ["O", "4c", 0.0462, 0.0453, 0.5892], ["O", "4c", 0.0517, 0.5333, 0.2454], ["O", "4c", 0.0629, 0.4119, 0.9144], ["O", "4c", 0.0633, 0.75, 0.6813], ["O", "4c", 0.07, 0.8637, 0.2253], ["O", "4c", 0.1181, 0.7105, 0.8587], ["O", "4c", 0.1305, 0.8771, 0.4067], ["O", "4c", 0.1408, 0.3125, 0.1587], ["O", "4c", 0.2362, 0.4805, 0.6831], ["O", "4c", 0.2504, 0.0558, 0.0012]], "relaxed_in": "r²SCAN", "starting_structure": "a measured one from the Crystallography Open Database"}, "values": {"band_gap_by_G₀W₀_from_r²SCAN_in_eV": 7.75, "least_direct_gap_by_G₀W₀_from_r²SCAN_in_eV": 7.93, "excess_of_the_least_direct_gap_over_the_band_gap_by_G₀W₀_from_r²SCAN_in_eV": 0.18}, "notes_on_the_results": {"notes": ["Band gap by G₀W₀: 7.75 eV, indirect, from a point near k = (0, 0.67, 0) to Γ. The least direct gap is 7.93 eV, at Γ. Here k is in the reciprocal axes of the conventional cell.", "In r²SCAN, G₀W₀'s two edge states lie 4.99 eV apart. With bare exact exchange in place of r²SCAN's exchange and correlation they would lie 14.1 eV apart, so screening takes back 6.4 eV. The quasiparticles' weights Z are 0.81 at the top and 0.89 at the bottom.", "Convergence: 15 k-points, with the screening and the empty bands cut off at 100 eV, give an unconverged 7.00 eV. Extrapolating the mesh, from 4 and 15 points, changes that by 0.00 eV. Extrapolating the basis, by runs with harder PAW files and cutoffs of up to 260 eV on a coarser mesh, and by a remainder that is fitted to higher cutoffs in small cells, changes it by +0.75 eV. The numerical error is about ±0.11 eV, mostly from the basis.", "Leaving out phonons usually makes such a gap too wide, but G₀W₀ itself can fall short here, and the two errors then partly cancel: against measured gaps with the phonons' narrowing removed, G₀W₀ from r²SCAN was 0.3 eV too narrow in MgO and 0.9 in LiF. Spin–orbit coupling changes r²SCAN's gap by under 0.02 eV."], "on_the_method": {"caveats": ["The numerical error is about ±0.11 eV, mostly from the basis."], "uncertainty_of_the_calculation": {"band gap": "0.11 eV"}}}, "run_times": {"this_calculation": ["G₀W₀@r²SCAN quasiparticle energies with their ground state, 2 runs (44 atoms): 22 s (4 k-points, 1,350 bands, 100 eV screening cutoff) and 71 s (2 k-points, 2,733 bands, 165 eV screening cutoff) on 16 vCPUs (Intel Xeon).", "G₀W₀@r²SCAN quasiparticle energies with their ground state, 2 runs (44 atoms): 84 s (15 k-points, 1,350 bands, 100 eV screening cutoff) and 2.1 min (2 k-points, 5,295 bands, 260 eV screening cutoff) on 60 vCPUs (AMD EPYC).", "G₀W₀@r²SCAN quasiparticle energies with their ground state, 2 runs (44 atoms, 2 k-points): 40 s (1,350 bands, 100 eV screening cutoff) and 93 s (1,444 bands, 105 eV screening cutoff) on 4 vCPUs (Intel Xeon).", "r²SCAN single point with band energies, 2 runs (44 atoms, 24 k-points): 9 s (bands at 3 k-points) and 12 s (bands at 1 k-point) on 16 vCPUs (AMD EPYC).", "r²SCAN+SOC single point with band energies (44 atoms, 24 k-points, with a search for the band edges over many further k-points): 2.2 min on 16 vCPUs (Intel Xeon).", "Together these used 4.8 vCPU-hours."]}}